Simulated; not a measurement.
{"formula": "Rb2BiNpS4", "space_group": "P2/m", "property": "altermagnetism and spin splitting", "method": {"name": "r²SCAN+rVV10", "program": "dft", "known_error": "Its classing of a given order agreed with a second analysis for all 137 antiferromagnets in our tests, so it is as sure as the calculated order and structure."}, "notes": ["The values leave out spin–orbit coupling.", "The remaining notes are on the crystal's structure and ground state.", "A partly filled 5f shell has several states in r²SCAN, and a calculation can end in one that is up to 0.1 eV per atom above the lowest, with another gap and another ranking of the magnetic orders.", "The moments on neptunium are the spins alone, without the orbital moment, which opposes the spin and is usually as large or larger. The real moments on neptunium, and their order, may be quite different, or they may vanish.", "r²SCAN puts the filled 5f levels of neptunium too high and the empty ones too low, so the real gap may be much wider than r²SCAN's.", "The ground state's two gaps alone don't show whether spin–orbit coupling has inverted the bands.", "With spin–orbit coupling a gap in r²SCAN+rVV10 is usually too narrow, unless the bands are inverted, so it needn't be nearer the real one than the gap without.", "r²SCAN+rVV10 can choose the wrong magnetic order, or give one to a crystal that really has none."], "values": {"is_altermagnet": false, "largest_spin_moment_within_a_sphere_μB": 3.67}, "structure": {"cell": {"a": 7.211, "b": 4.16, "c": 7.981, "beta": 107.41}, "sites": [["Rb", "1a", 0, 0, 0], ["Rb", "1e", 0.5, 0.5, 0], ["Bi", "1f", 0, 0.5, 0.5], ["Np", "1g", 0.5, 0, 0.5], ["S", "2m", 0.2357, 0, 0.701], ["S", "2n", 0.269, 0.5, 0.3003]], "relaxed_in": "r²SCAN+rVV10", "starting_structure": "a calculated one from the Alexandria database"}, "ground_state": {"method": "r²SCAN+rVV10", "program": "dft", "energy_above_hull_meV_per_atom": 0, "magnetic_order": "antiferromagnetic"}, "notes_on_the_results": {"notes": ["In the calculated order, spins are parallel out to 4.16 Å, and opposed in all of the Np–Np pairs at 7.21 Å and in none at 7.98 Å. The real crystal's pattern can be another.", "It isn't an altermagnet, since a translation takes one spin's atoms to the other's, which makes the two spins' bands the same at every k-point. None of the orders that were searched is one."]}}